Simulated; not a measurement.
{"formula": "BaMnO3", "space_group": "P6_3/mmc", "property": "relaxed structure and ground state", "method": {"name": "MS2", "program": "VASP 6.6.1", "in_general": "The crystal is relaxed with density functional theory in VASP, a plane-wave PAW code, using MS2, a meta-GGA functional, with spin. DFT starts from a learned potential's guess (PET-MAD or PET-OMat) where that lies near the starting structure, and from the starting structure too where the guess goes far. A few collinear magnetic orders are tried wherever a moment survives, and the relaxation keeps the starting symmetry unless such an order lowers it. All this is at 0 K, for perfectly ordered crystals, without zero-point energy, spin–orbit coupling, a Hubbard U or long-range dispersion forces. VASP gives the energies, forces and stresses, and our own optimiser moves the atoms and the cell, with the stress corrected for the finite cutoff. In our tests, runs on one structure settled in states up to 0.17 eV per atom apart, and volumes were up to 8% too small."}, "structure": {"cell": {"a": 5.697, "c": 4.794}, "sites": [["Ba", "2c", "1/3", "2/3", 0.25], ["Mn", "2a", 0, 0, 0], ["O", "6h", 0.851, 0.702, 0.25]], "relaxed_in": "MS2", "starting_structure": "a calculated one from the Materials Project", "before_relaxation": {"space_group": "P6_3mc", "cell": {"a": 5.721, "c": 4.882}, "sites": [["Ba", "2b", "1/3", "2/3", 0], ["Mn", "2a", 0, 0, 0.2344], ["O", "6c", 0.1477, 0.8523, 0.4842]]}}, "values": {"volume_Å3_per_atom": 13.48, "density_g_per_cm3": 5.92, "formation_energy_eV_per_atom": -2.55, "band_gap_eV": 2.83, "least_direct_gap_eV": 2.87, "magnetic_order": "antiferromagnetic", "net_spin_moment_μB_per_formula_unit": 0.0, "largest_atomic_spin_moment_μB": 2.26}, "measured": ["Measured at an unlisted temperature: a = 5.699 Å and c = 4.815 Å (Cussen and Battle, Chemistry of Materials 12, 831, 2000; COD 4002228). The relaxed volume is 0.5% smaller. In the measured cell, the relaxed fractional coordinates put every atom within 0.01 Å of its measured place."], "notes_on_the_results": {"notes": ["Relaxed BaMnO₃: space group P6_3/mmc, 10 atoms in the primitive cell, 13.48 Å³ per atom, 5.92 g/cm³", "The crystal began in space group P6_3mc with 10 atoms in the primitive cell, and ended within 0.03 Å of this higher symmetry.", "Neighbours: Ba has 12 O (6 at 2.85 and 6 at 3.01 Å) [BaO₁₂ anticuboctahedron]. Mn has 6 O at 1.90 Å and 2 Mn at 2.40 Å [MnO₆ octahedron, angles 84 to 96°]. O has 2 Mn at 1.90 Å (78° apart) and 4 Ba (2 at 2.85 and 2 at 3.01 Å). The shortest Ba–Mn distance is 3.50 Å.", "DFT ends in this structure both from the starting structure and from a learned potential's guess.", "Formation energy: −2.550 eV per atom, from bcc Ba (space group Im-3m), antiferromagnetic distorted δ-Mn (space group I4/mmm, not its usual form) and O₂ molecules.", "Magnetism: antiferromagnetic, with no net moment. Spins are opposed in all of the Mn–Mn pairs at 2.40 Å. The spins form alternating (001) layers, 2.4 Å apart. The moments within atomic spheres, whose radii are about 0.4 of each atom's shortest bond and so grow with it, are Mn ±2.26 μB.", "This is the lowest state found from seven collinear starts. On the structure relaxed from parallel spins, rougher runs with fewer k-points give the states these energies in meV per Mn, by the share of Mn–Mn pairs that are opposed: this order (all at 2.44 Å and none at 5.69 Å), −159; all at 2.44 Å and 2/3 at 5.69 Å, −158; half at 2.44 Å and 2/3 at 5.69 Å, −85; half at 2.44 Å and none at 5.69 Å, −84; parallel, 0. With each relaxed and with the full k-points, this state lies 173 meV per Mn below parallel spins. The list leaves out further states, from −0.4 up.", "Band gap (MS2): 2.83 eV, indirect, from A to Γ. The least direct gap is 2.87 eV, at Γ."]}, "run_times": {"this_calculation": ["The learned potential PET-OMat, first guess at the structure, which DFT may not use (10 atoms): 10 s on 4 vCPUs (Intel Xeon).", "VASP, MS2 single point, 9 runs: from 93 s (10 atoms, 4×4×4 k-mesh, light settings) to 20 min (20 atoms, 32 k-points, spin-polarised, light settings) on 4 vCPUs, summing to 70 min.", "VASP, MS2 single point (20 atoms, 32 k-points, spin-polarised, light settings): 6.9 min on 16 vCPUs (AMD EPYC).", "The learned potential PET-OMat, finite-difference Hessian to precondition DFT's relaxation, 8 runs: from 8 s (10 atoms) to 15 s (20 atoms) on 4 vCPUs, summing to 85 s.", "VASP, MS2 relaxation, 8 runs (spin-polarised): from 4.6 min (10 atoms, 36 k-points, 3 steps) to 1.9 h (20 atoms, 24 k-points, 9 steps) on 16 vCPUs (AMD EPYC), summing to 3.8 h.", "VASP, MS2 single point with band energies (10 atoms, 189 k-points, bands at 120 k-points, spin-polarised): 13 min on 16 vCPUs (AMD EPYC).", "Together these used 71 vCPU-hours."]}}